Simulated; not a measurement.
{"material": "amorphous Si₉₃Y₇ oxide", "family": "silicate glasses and oxynitrides", "design": {"base": "Si", "second": "Y", "second_percent": 7, "third": null, "third_percent": 0, "fourth": null, "fourth_percent": 0, "nitrogen": 0}, "nominal_atomic_percent": {"O": 66.27, "Si": 31.37, "Y": 2.36}, "method": "One cell of this glass, which learned potentials quenched from the melt and DFT then relaxed. One cell's values scatter about the glass's. Springs kept the hot anions from pairing. So fast a quench leaves more disorder than a real glass has, and the composition may really crystallise or unmix. VASP then calculated the cells in r²SCAN+rVV10 at one k-point, without spin. A cell counts as relaxed if no force is over 0.15 eV/Å. A learned potential proposes how the ions follow a strain or a field, and directions in which it slides are pinned. That can leave one cell's modulus a fifth too high. The moduli are Voigt's averages, an upper bound. Neighbours are counted within 1.32 times the cation's usual distance to its three nearest anions, and their means are over the cations. The mean bond length averages each kind of bond's median. The formation energy is from the elements' crystals and molecules, whose runs had their own cutoff and k-meshes, with no correction. The electrons' responses are plain r²SCAN's. The spectrum is of independent electrons on a finer mesh, with the empty bands raised by HSE06's shift. Tauc's line is fitted where α is 30,000 to 200,000 per cm, and no gap is given where it ends well below the cells' lowest transitions. The index is at 633 nm, from ε∞ in a finite field, with that spectrum's dispersion.", "check_against_measurements": {"summary": "Against measurements on dense films and bulk glasses of oxides and oxynitrides, this method's mean error, and its root-mean-square error in a change, were: density 1% low and 5% (45 cases); Young's modulus 18% low and 21% (29 cases); index 1% high and 3% (34 cases); dielectric constant κ 3% low and 37% (76 cases); Tauc gap 13% low and 23% (31 cases, and 1 with no value). Over amorphous materials of all sorts, they were 1% high and 2% for 50 bond lengths, and 1% high and 13% for 53 coordination numbers. No formation energy or thermal conductivity was compared.", "properties": {"density": {"bar": "met", "least_change_taken_as_resolved": "12%"}, "Young's modulus": {"bar": "missed, with an error in a change of 21% (23% among films), against a bar of 11% and 64% for predicting no change", "least_change_taken_as_resolved": "26%"}, "refractive index": {"bar": "missed, with an error in a change of 4.1% among films, against a bar of 3.5% and 19% for predicting no change", "least_change_taken_as_resolved": "7%"}, "dielectric constant κ": {"bar": "missed, with an error in a change of 37% (45% among films), against a bar of 15% and 90% for predicting no change", "least_change_taken_as_resolved": "57%"}, "Tauc gap": {"bar": "missed, with an error in a change of 23%, against a bar of 9% and 39% for predicting no change", "least_change_taken_as_resolved": "26%"}, "mean bond length": {"bar": "missed, with an error in a change of 2.7% among films, against a bar of 2% and 22% for predicting no change", "least_change_taken_as_resolved": "4%"}, "mean coordination number": {"bar": "missed, with an error in a change of 13% (15% among films), against a bar of 10% and 69% for predicting no change", "least_change_taken_as_resolved": "17%"}}}, "atoms_in_the_cell": {"O": 67, "Si": 32, "Y": 2}, "density_g_per_cm3": 2.39, "youngs_modulus_gpa": 62.051, "mean_coordination": 4.118, "mean_bond_length_angstrom": 1.686, "formation_energy_ev_per_atom": -2.97, "bulk_modulus_gpa": 36.078, "shear_modulus_gpa": 25.57, "failures": [], "structure_from_the_learned_potential": {"cubic_cell_side_angstrom": 11.488, "positions_angstrom": {"O": [[8.489, 4.721, 9.995], [1.863, 0.585, 7.12], [2.713, 1.001, 9.67], [11.243, 9.846, 9.564], [4.845, 6.567, 1.771], [1.037, 0.475, 2.415], [3.27, 0.599, 4.96], [2.975, 4.522, 2.008], [9.096, 8.804, 8.405], [4.262, 6.988, 10.518], [7.314, 6.197, 0.504], [8.753, 10.056, 6.11], [7.605, 10.158, 2.88], [1.199, 5.245, 0.374], [7.427, 1.51, 10.856], [6.494, 2.621, 4.085], [1.385, 2.629, 0.799], [9.845, 5.661, 0.523], [6.781, 3.907, 8.179], [9.493, 0.192, 10.087], [8.0, 0.57, 4.374], [7.182, 9.876, 0.222], [5.792, 10.509, 6.564], [11.007, 7.222, 8.785], [1.592, 5.519, 8.616], [9.699, 7.611, 5.788], [8.501, 5.396, 5.097], [0.134, 7.517, 1.123], [4.051, 2.097, 3.048], [2.651, 7.434, 1.111], [4.208, 7.917, 7.867], [1.803, 2.791, 4.508], [6.638, 1.499, 6.451], [10.153, 11.018, 3.216], [0.435, 4.063, 2.743], [0.842, 11.11, 4.87], [8.697, 2.835, 5.508], [7.367, 7.622, 4.012], [8.187, 3.568, 0.845], [6.006, 6.304, 8.744], [0.303, 0.228, 11.397], [1.522, 7.425, 10.338], [9.248, 7.872, 1.997], [4.916, 8.883, 0.7], [8.781, 2.347, 8.78], [5.507, 4.214, 2.381], [4.111, 4.421, 8.529], [6.199, 1.856, 1.56], [4.035, 5.549, 4.139], [1.691, 8.126, 7.802], [4.832, 0.749, 8.27], [10.987, 1.849, 3.98], [5.373, 5.227, 6.39], [7.461, 7.787, 6.494], [8.64, 1.063, 1.764], [2.719, 4.97, 6.391], [4.178, 3.133, 5.395], [5.836, 8.883, 9.665], [9.316, 4.498, 7.44], [4.811, 11.072, 10.692], [1.886, 3.009, 8.123], [10.922, 4.138, 5.232], [0.211, 1.045, 8.978], [7.319, 0.125, 8.581], [3.223, 10.119, 8.806], [2.823, 9.786, 6.213], [9.724, 8.113, 10.912]], "Si": [[8.571, 11.423, 2.953], [8.354, 3.903, 8.629], [11.447, 0.318, 3.712], [2.587, 4.463, 7.936], [1.49, 4.17, 1.519], [4.319, 5.259, 2.568], [5.566, 2.662, 2.78], [5.577, 4.951, 7.986], [6.162, 0.291, 7.435], [10.052, 7.264, 0.802], [2.191, 11.219, 5.802], [1.696, 1.45, 8.465], [3.956, 11.455, 9.376], [9.385, 4.251, 5.837], [8.248, 6.99, 5.207], [8.894, 8.645, 6.823], [11.041, 11.403, 9.919], [5.779, 9.779, 11.04], [0.907, 1.148, 1.004], [3.029, 9.011, 7.647], [7.461, 1.895, 5.138], [8.223, 1.036, 9.545], [8.363, 5.069, 0.115], [1.356, 6.883, 0.345], [4.088, 4.755, 5.544], [3.295, 2.14, 4.486], [4.163, 7.464, 0.577], [1.11, 7.035, 8.832], [7.659, 2.036, 0.868], [0.282, 3.265, 4.165], [10.258, 8.497, 9.465], [5.094, 7.545, 9.198]], "Y": [[7.233, 8.123, 1.715], [7.0, 9.716, 5.009]]}}, "structure_relaxed_by_dft": {"cubic_cell_side_angstrom": 11.429, "positions_angstrom": {"O": [[8.525, 4.657, 9.969], [1.886, 0.589, 7.074], [2.672, 0.992, 9.642], [11.161, 9.745, 9.564], [4.849, 6.595, 1.804], [1.038, 0.513, 2.408], [3.261, 0.58, 4.897], [2.963, 4.565, 2.02], [9.013, 8.746, 8.364], [4.274, 6.962, 10.499], [7.305, 6.161, 0.488], [8.588, 10.027, 6.079], [7.554, 10.088, 2.841], [1.227, 5.265, 0.349], [7.368, 1.523, 10.757], [6.476, 2.679, 4.04], [1.416, 2.648, 0.781], [9.832, 5.592, 0.582], [6.76, 3.843, 8.208], [9.408, 0.142, 10.028], [7.939, 0.585, 4.296], [7.212, 9.86, 0.191], [5.688, 10.433, 6.524], [10.92, 7.146, 8.8], [1.585, 5.499, 8.598], [9.588, 7.59, 5.754], [8.43, 5.359, 5.05], [0.139, 7.522, 1.091], [4.033, 2.127, 3.023], [2.654, 7.474, 1.122], [4.159, 7.832, 7.855], [1.804, 2.799, 4.494], [6.569, 1.481, 6.37], [10.107, 10.935, 3.198], [0.432, 4.06, 2.717], [0.832, 11.034, 4.857], [8.664, 2.81, 5.497], [7.26, 7.565, 3.964], [8.144, 3.528, 0.868], [6.015, 6.262, 8.736], [0.267, 0.26, 11.343], [1.561, 7.45, 10.272], [9.227, 7.783, 2.066], [4.936, 8.888, 0.696], [8.779, 2.3, 8.699], [5.497, 4.198, 2.263], [4.096, 4.389, 8.53], [6.174, 1.789, 1.553], [4.109, 5.499, 4.139], [1.638, 8.096, 7.742], [4.767, 0.774, 8.198], [10.93, 1.839, 3.976], [5.397, 5.176, 6.4], [7.346, 7.737, 6.448], [8.63, 1.019, 1.698], [2.737, 4.959, 6.378], [4.175, 3.086, 5.416], [5.825, 8.853, 9.601], [9.266, 4.502, 7.404], [4.822, 11.048, 10.617], [1.85, 2.997, 8.092], [10.874, 4.142, 5.209], [0.181, 0.988, 8.899], [7.248, 0.109, 8.504], [3.203, 10.056, 8.776], [2.823, 9.717, 6.172], [9.589, 8.021, 10.889]], "Si": [[8.538, 11.346, 2.908], [8.348, 3.86, 8.598], [11.395, 0.309, 3.696], [2.574, 4.44, 7.917], [1.496, 4.181, 1.499], [4.336, 5.25, 2.556], [5.55, 2.663, 2.731], [5.571, 4.899, 7.998], [6.088, 0.288, 7.364], [10.003, 7.202, 0.836], [2.193, 11.149, 5.762], [1.665, 1.434, 8.421], [3.923, 11.412, 9.322], [9.337, 4.237, 5.803], [8.151, 6.946, 5.162], [8.766, 8.614, 6.786], [10.963, 11.314, 9.882], [5.802, 9.772, 10.962], [0.924, 1.168, 0.987], [3.001, 8.951, 7.609], [7.419, 1.901, 5.083], [8.17, 1.007, 9.461], [8.354, 5.013, 0.137], [1.377, 6.9, 0.333], [4.113, 4.711, 5.548], [3.287, 2.133, 4.466], [4.17, 7.474, 0.601], [1.087, 7.01, 8.795], [7.623, 1.993, 0.841], [0.283, 3.26, 4.14], [10.149, 8.425, 9.451], [5.088, 7.502, 9.163]], "Y": [[7.226, 8.081, 1.688], [6.858, 9.658, 4.936]]}}, "run_times": ["melt and quench on the learned potential PET-MAD-S 1.6 (with VASP's single points, to correct its pressure), 6 runs (98 to 101 atoms): 4,891 to 8,912 s each on 4 vCPUs (AMD EPYC).", "r²SCAN+rVV10 relaxation in VASP, 6 runs (98 to 101 atoms): 317 to 838 s each on 16 vCPUs (AMD EPYC, Intel Xeon).", "r²SCAN response to a field in VASP, 4 runs (98 to 101 atoms): 1,255 to 2,283 s each on 16 vCPUs (AMD EPYC).", "r²SCAN response to a field in VASP (again, by damped steps, as the Born charges had missed their sum rule), 4 runs (98 to 101 atoms): 1,708 to 3,358 s each on 16 vCPUs (AMD EPYC).", "r²SCAN+rVV10 force constants in VASP, 4 runs (98 to 101 atoms): 608 to 1,329 s each on 16 vCPUs (AMD EPYC).", "r²SCAN+rVV10 elastic constants in VASP, 6 runs (98 to 101 atoms): 637 to 2,090 s each on 16 vCPUs (AMD EPYC, Intel Xeon).", "HSE06 levels in VASP, 4 runs (98 to 101 atoms): 142 to 185 s each on 16 vCPUs (AMD EPYC, Intel Xeon).", "r²SCAN optical spectrum in VASP, 4 runs (98 to 101 atoms): 432 to 816 s each on 16 vCPUs (AMD EPYC)."]}